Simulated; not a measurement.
{"formula": "AgZn2GaSe4", "space_group": "Pm", "property": "surface energy and work function", "of": {"face": "(1 0 0)", "terminations": ["half a plane of Ag, with Se at 2.35 Å beneath it as cut", "half a plane of Ag, with Zn at 0.24 Å beneath it as cut"]}, "method": {"name": "r²SCAN on a slab", "program": "dft", "known_error": "In our r²SCAN tests, work functions were 0.2 eV too low on average and up to 0.7 (37 faces of 16 crystals), and five elements' mean surface energies within 21% of measurement; compounds' are untested."}, "notes": ["The surface stress is rough: in our test on one face of a metal, it went from 0.8 to 1.9 N/m with the mesh and the thickness.", "The cut leaves half of one plane on each side, and a face that ends in a whole plane can have very different values.", "The cut breaks 7.0 Ag–Se (2.58 to 2.60 Å) and 3.5 Zn–Se (2.59 Å) bonds per nm², for the two new faces together.", "The slab's two sides differ, so its energy and stress are their means, and any pair of numbers is in the order of the terminations.", "The slab is bare and stoichiometric. A learned potential (PET-OMat) chose its cut and starting positions, from which r²SCAN relaxed it, with its middle held. A reconstruction may have been missed, and no other thickness was tried.", "The remaining notes are on the crystal's structure and ground state.", "r²SCAN puts Cu's and Ag's filled d levels too high, so such a compound's gap is typically 0.6 to 1.1 eV too narrow, and can close."], "caution": "Some of these results are doubtful; see the notes after them.", "structure": {"cell": {"a": 6.748, "b": 4, "c": 7.11, "beta": 89.78}, "sites": [["Ag", "1a", 0, 0, 0], ["Zn", "1a", 0.4991, 0, 0.3402], ["Zn", "1b", 0.0354, 0.5, 0.4972], ["Ga", "1b", 0.4967, 0.5, 0.8173], ["Se", "1a", 0.1427, 0, 0.3367], ["Se", "1a", 0.6165, 0, 0.9944], ["Se", "1b", 0.1497, 0.5, 0.8144], ["Se", "1b", 0.6512, 0.5, 0.4992]], "relaxed_in": "r²SCAN", "starting_structure": "a calculated one from the Materials Project", "slab": {"atoms": 32, "thickness_A": 13.5, "surface_cell": {"a": 7.11, "b": 8.0, "gamma": 90.0}}}, "values": {"mean_surface_energy_J_per_m2": 0.36, "work_function_eV": [4.14, 4.17], "mean_tensile_surface_stress_averaged_over_directions_N_per_m": 0.5, "outer_atoms_move_out_from_slab_middle_A": [{"Ag": -1.02}, {"Ag": -0.69}]}, "ground_state": {"method": "r²SCAN", "program": "dft", "energy_above_hull_meV_per_atom": 57, "magnetic_order": "none"}, "notes_on_the_results": {"notes": ["Relaxing forms new Ag–Se bonds of 2.71 Å in place of severed ones.", "It moves Ag atoms by up to 2.6 Å, so the values are of a face that has rearranged, and may no longer end as it was cut.", "The slab has a gap of 0.13 eV, at whose middle the Fermi level is taken.", "The atoms of so soft a crystal can stay where the learned potential left them, with forces under the limit, so the outer atoms' moves are unsure.", "The remaining notes are on the crystal's structure and ground state.", "Another structure of this formula, one from the Materials Project in space group I-42m, lies 48 meV per atom below the crystal."]}, "run_times": {"this_property": ["The learned potential PET-OMat, first guess at the structure, which DFT may not use (8 atoms): 11 s on 4 vCPUs (AMD EPYC).", "The learned potential PET-OMat, screening and relaxations of candidate slabs, 3 runs (at most 112 atoms): from 37 s (1 face) to 5.0 min (13 faces) on 16 vCPUs, summing to 6.4 min.", "r²SCAN relaxation in a fixed cell, 3 runs (cell with vacuum): from 34 s (16 atoms, 60 k-points, 5 steps) to 1.7 min (24 atoms, 36 k-points, 6 steps) on 16 vCPUs (AMD EPYC), summing to 3.4 min.", "r²SCAN single point, 6 runs: from 30 s (8 atoms, 1,224 k-points) to 74 s (24 atoms, 72 k-points, cell with vacuum) on 16 vCPUs (AMD EPYC), summing to 5.3 min.", "r²SCAN single point with band energies, 2 runs (cell with vacuum): 92 s (32 atoms, 56 k-points, bands at 16 k-points) and 1.9 min (24 atoms, 72 k-points, bands at 20 k-points) on 16 vCPUs (AMD EPYC).", "Together these used 5.0 vCPU-hours.", "These runs were for 3 cuts of its faces together."]}}